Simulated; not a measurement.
{"formula": "Cs2CaCrBr6", "space_group": "C2/m", "property": "relaxed structure and formation energy", "method": {"name": "r²SCAN+U+rVV10 (U = 1 eV on Cr)", "program": "dft", "known_error": "On oxides and halides with a U in our tests, it missed measured formation enthalpies by 0.03 eV per atom and volumes by 2% on average. Its competing phases and elements may have used any of our builds. Put on one zero, their energies agreed within 0.13 meV per atom in nine of ten, but about one magnetic run in fifty ended in another state."}, "notes": ["A learned potential took the relaxation's first steps, and DFT finished it. No distortion of lower symmetry was looked for, except any that an order of spins or orbitals brings, so the crystal may be unstable against one.", "The hull is built from a list of measured and predicted phases of these elements, in the same method. Most of those were relaxed by a learned potential and then loosely by DFT, which in a few left the potential's cell as it was.", "The energies of the metals with a U, and of O₂, F₂ and Cl₂, each have a shift that is fitted to measured formation enthalpies.", "A label such as Br1 counts that element's sites, in the structure's order.", "The formation energy is relative to bcc Cs, fcc Ca, Cr's fitted energy and solid Br₂.", "Our list of phases has no other structure of this formula, so none was compared.", "Its gap is called direct or indirect in the zone of the magnetic cell, which is twice as large as the crystal's primitive cell and folds its bands.", "In our tests on five chlorides and bromides, the gap in r²SCAN with a U was up to 1.5 eV too narrow.", "r²SCAN+U+rVV10 can choose the wrong magnetic order, or give one to a crystal that really has none.", "With a U, an order of the d orbitals can distort a crystal far more than it really does."], "caution": "Some of these results are doubtful; see the notes after them.", "structure": {"cell": {"a": 13.382, "b": 7.496, "c": 6.8, "beta": 92.24}, "sites": [["Cs", "4i", 0.3255, 0, 0.2678], ["Ca", "2a", 0, 0, 0], ["Cr", "2c", 0, 0, 0.5], ["Br", "4i", 0.1759, 0, 0.7801], ["Br", "8j", 0.0777, 0.245, 0.2884]], "relaxed_in": "r²SCAN+U+rVV10 (U = 1 eV on Cr)", "before_relaxation": {"source": "a calculated one from the Alexandria database", "space_group": "P-3m1", "cell": {"a": 7.868, "c": 6.909}, "sites": [["Cs", "2d", "1/3", "2/3", 0.2831], ["Ca", "1a", 0, 0, 0], ["Cr", "1b", 0, 0, 0.5], ["Br", "6i", 0.1603, 0.8397, 0.7283]]}}, "values": {"formation_energy_eV_per_atom": -1.84, "energy_above_hull_meV_per_atom": 16, "band_gap_eV": 1.36, "gap_is_direct": false, "least_direct_gap_eV": 1.43, "density_g_per_cm3": 4.08, "volume_Å3_per_atom": 34.08, "magnetic_order": "antiferromagnetic", "kind_of_order_is_decided_in_this_method": false, "net_moment_μB_per_formula_unit": 0.0, "dimensions_of_bonding": 3, "is_polar": false, "nearest_neighbours_Å": {"Cr–Br": 2.58, "Ca–Br": 2.84, "Cs–Br": 3.76}, "neighbours": {"Cs": "12 Br at 3.76 to 4.47 Å [CsBr₁₂ anticuboctahedron]", "Ca": "6 Br (2 at 2.84 and 4 at 2.85 Å) [CaBr₆ octahedron, angles 80 to 100°]", "Cr": "6 Br (4 at 2.58 and 2 at 2.97 Å) [CrBr₆ octahedron, uneven bonds]", "Br1": "1 Ca at 2.84 Å, 1 Cr at 2.97 Å and 4 Cs (2 at 3.76, 1 at 3.81 and 1 at 4.08 Å)", "Br2": "1 Cr at 2.58 Å, 1 Ca at 2.85 Å and 4 Cs (3 at 3.76 to 3.88 and 1 at 4.47 Å)"}, "shortest_distances_of_other_pairs_Å": {"Ca–Cr": 3.4}, "lowest_mixture_of_other_formulas": [{"formula": "CsCrBr3", "space_group": "C2/c", "share_of_atoms": 0.5, "formation_energy_eV_per_atom": -1.456, "structure_is_from": "the Materials Project"}, {"formula": "CsCaBr3", "space_group": "I4/mcm", "share_of_atoms": 0.5, "formation_energy_eV_per_atom": -2.256, "structure_is_by_analogy": true}], "energy_above_that_mixture_meV_per_atom": 16}, "notes_on_the_results": {"notes": ["The crystal's relaxation began in space group P-3m1 with 10 atoms in the primitive cell, and didn't keep that symmetry.", "Through its 6 Br, Ca shares faces with 2 Cr. Through its 6 Br, Cr shares faces with 2 Ca. That count leaves out Cs.", "The magnetic order is undecided, since the lowest states are too close to rank with confidence.", "Occupations of the d shells' natural orbitals, out of 1 for each spin, with U = 1 eV on Cr: Cr, majority 0.99 × 3, 0.98, 0.31 and minority 0.17, 0.09, 0.05, 0.04 × 2.", "The electrons with a U may settle in several states, and this is the lowest that a search found in this cell. The orbitals with a U have less symmetry than the starting structure, and the atoms were free to follow."]}, "run_times": {"relaxation_and_ground_state": ["The learned potential PET-OMat, first guess at the structure, which DFT may not use (10 atoms): 11 s on 4 vCPUs (Intel Xeon).", "r²SCAN+U+rVV10 single point (10 atoms, 36 k-points, spin-polarised): 39 s on 4 vCPUs (Intel Xeon).", "r²SCAN+U+rVV10 search for the lowest filling of the orbitals, 3 runs (spin-polarised, light settings): from 34 s (20 atoms, 4 k-points) to 2.8 min (10 atoms, 9 k-points) on 4 vCPUs (Intel Xeon), summing to 4.3 min.", "r²SCAN+U+rVV10 single point, 14 runs (spin-polarised): from 18 s (10 atoms, 30 k-points, light settings) to 29 s (10 atoms, 36 k-points) on 4 vCPUs (Intel Xeon), summing to 5.3 min.", "r²SCAN+U+rVV10 single point, 8 runs (spin-polarised): from 12 s (20 atoms, 15 k-points, light settings) to 25 s (20 atoms, 60 k-points) on 16 vCPUs (Intel Xeon), summing to 2.2 min.", "r²SCAN+U+rVV10 relaxation, 2 runs (10 atoms, spin-polarised, 6 steps): 20 s (30 k-points) and 25 s (80 k-points) on 16 vCPUs (Intel Xeon).", "r²SCAN+U+rVV10 single point with band energies, 3 runs (20 atoms, 60 k-points, spin-polarised): from 35 s (bands at 15 k-points) to 63 s (bands at 43 k-points) on 16 vCPUs (Intel Xeon), summing to 2.4 min.", "Together these used 2.1 vCPU-hours."]}}